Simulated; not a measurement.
{"formula": "LiMg4Os2H13", "space_group": "P6_3/mmc", "property": "point defect", "of": {"defect": "V on Mg's site", "site_is_one_of": [["Mg", "4e", 0, 0, 0.1493], ["Mg", "4f", "1/3", "2/3", 0.5525]]}, "method": {"name": "r²SCAN supercell at one k-point, searched from several starting structures in PBEsol, corrected for its size, and set against HSE06's band edges", "program": "VASP 6.6.1, with our DFT code for the band edges and the permittivity, and pydefect 0.10.1 for the correction", "known_error": "Twenty-nine levels of Ti to Cu, nearly all in tetrahedral semiconductors, were 0.2 eV from measured ones on average, but both in gaps of over 3.5 eV were 0.8 too high; formation energies were 0.5 eV off for Schottky and Frenkel pairs, nearly all in halides, and a like calculation of neutral oxygen vacancies was 0.8 eV off."}, "notes": ["Charges from +3 to −3 were calculated, in a supercell of 160 atoms whose images lie 9.4 Å apart. There, at one mean-value k-point, away from Γ, VASP relaxed 44 defect structures with PBEsol, and then, with r²SCAN, the best at each charge that the defect held. A relaxation stops, often at its first step in the second functional, once it is predicted to gain under 4 meV more in the first or 8 meV in the second, and that gain is counted. One that runs out of steps may have up to 50 meV left. The size correction (after Kumagai and Oba) uses a static permittivity of 8.5 to 18.9 by axis.", "The band edges are HSE06's, by our DFT code, 4.6 eV apart. Aligned by the mean electrostatic potential, HSE06's valence-band top lies 0.60 eV below r²SCAN's, and its conduction-band bottom 0.28 eV above r²SCAN's, whose gap is 3.71 eV with the supercell's settings. These values leave out spin–orbit coupling, which narrows the ground state's gap by 0.13 eV. Unless it is said below, a deep level stays put while those edges move, so its depth changes by that edge's shift.", "Only the nearest neighbours are listed, so longer bonds may be left out.", "The remaining notes are on the crystal's structure and ground state.", "The gap in r²SCAN is typically 20 to 30% too narrow, by our tests.", "With spin–orbit coupling a gap in r²SCAN is usually too narrow, so it needn't be nearer the real one than the gap without."], "caution": "Some of these results are doubtful; see the notes after them.", "values": {"stable_charges": null, "transition_levels": null, "formation_energy_with_fermi_level_at_valence_band_top_eV": null, "formation_energy_with_fermi_level_in_mid_gap_eV": null}, "structure": {"cell": {"a": 4.696, "c": 18.359}, "sites": [["Li", "2c", "1/3", "2/3", 0.25], ["Mg", "4e", 0, 0, 0.1493], ["Mg", "4f", "1/3", "2/3", 0.5525], ["Os", "4f", "1/3", "2/3", 0.1046], ["H", "2b", 0, 0, 0.25], ["H", "12k", 0.1648, 0.3296, 0.0514], ["H", "12k", 0.4992, 0.9984, 0.1604]], "relaxed_in": "r²SCAN", "starting_structure": "a calculated one from the Materials Project"}, "ground_state": {"method": "r²SCAN", "program": "our DFT code", "energy_above_hull_meV_per_atom": 0, "magnetic_order": "none"}, "notes_on_the_results": {"notes": ["The defect's levels aren't settled, since at a charge of +3 a run didn't finish or didn't settle.", "The study goes on without counting those runs of the defect, so none of the numbers below is settled. As the Fermi level rises through the gap, the defect's charge goes from +3 to +2, then +1, then 0, then −1. (+3/+2) lies 0.91 eV above the valence-band top and 3.68 eV below the conduction-band bottom. (+2/+1) lies 1.12 eV above the valence-band top and 3.47 eV below the conduction-band bottom. (+1/0) lies 2.41 eV above the valence-band top and 2.18 eV below the conduction-band bottom. (0/−1) lies 3.87 eV above the valence-band top and 0.72 eV below the conduction-band bottom.", "At a charge of +3, it has 12 H at 2.30 to 2.41 Å and 4 Os at 2.52 to 2.68 Å, where Mg had 12 H at 2.35 to 2.40 Å and 1 Os at 2.88 Å. At a charge of +2, with one unpaired electron and 79% of the atoms' spin on one V, it has 12 H at 2.18 to 2.45 Å and 1 Os at 2.58 Å, where Mg had 12 H at 2.35 to 2.40 Å. At a charge of +1, with two unpaired electrons and 94% of the atoms' spin on one V, it has 12 H at 2.26 to 2.36 Å and 1 Os at 2.75 Å, where Mg had 12 H at 2.35 to 2.40 Å and 1 Os at 2.88 Å. At a charge of 0, with three unpaired electrons and 93% of the atoms' spin on one V, it has 12 H at 2.08 to 2.48 Å, where Mg had 12 H at 2.35 to 2.40 Å. At a charge of −1, with four unpaired electrons and 85% of the atoms' spin on one V, it has 11 H at 2.17 to 2.57 Å, where Mg had 12 H at 2.35 to 2.40 Å (of which 1 H is now 2.67 Å away).", "Formation energy, not settled: 2.33 eV with the Fermi level in mid-gap (−2.00 eV at the valence-band top and 1.72 eV at the conduction-band bottom), with chemical potentials, counted from the elements at 0 K, of −0.48 eV for V and 0.00 eV for Mg, in equilibrium with elemental Mg, solid V₂Os from OQMD, solid Li₄OsH₆ from the Materials Project and solid Mg₂OsH₄ (structure by analogy). By these energies the crystal can't form from H₂ at 1000 K and 1 bar (−0.71 eV for H), so the growth that needs the least of that gas is taken, whether or not it is the best. Where the energy is below zero, the defect would form until it had moved the Fermi level.", "At a charge of 0 the defect can capture a hole from the valence-band top, which frees 2.41 eV. Its luminescence isn't settled, since its levels aren't, so these numbers are only for information. The atoms then move, by 3.1 amu^½ Å in mass-weighted distance, and give 0.75 eV to phonons, so the emission peaks at 1.66 eV. Of that relaxation, 0.26 eV is the correction for the cell's size, mostly for the ions' polarisation beyond it. The motion and its forces are only those within the cell. By the forces that set off that motion, the phonons' mean energy is 74 meV, and so the Huang–Rhys factor is 10. That makes the band 0.55 eV wide at half its height in the cold, and 0.58 eV at 300 K. The two states' parabolas cross 0.92 eV up, which is the classical barrier to capture without light. Any error in HSE06's gap passes into these energies.", "At a charge of +3 at least one starting structure didn't settle, or rearranged the whole cell, and is left out. It didn't settle on every site, so a lower one may have been missed. Where V has a partly filled d or f shell, its levels are less sure, since r²SCAN misplaces such a shell. At a charge of −3 a state with four unpaired electrons lay lowest in PBEsol, but had some of its charge in a band. So the one that was kept, with no unpaired electrons, may be an excited state, and that charge more stable than it seems. At a charge of −2 a state with three unpaired electrons lay lowest in PBEsol, but had some of its charge in a band. So the one that was kept, with five unpaired electrons, may be an excited state, and that charge more stable than it seems.", "These further numbers aren't settled. A state at a charge of −2 isn't counted, since a carrier is too loosely held for this method to be trusted on its energy. If it is counted, then by r²SCAN's own states, at +3, +2, +1, 0, −1, −2 and −3, (−1/−2) lies 0.05 eV below the conduction-band bottom. A carrier in a wide orbital is counted from its band edge there, and moves with it from r²SCAN to HSE06. The energy of so spread an electron depends on the cell. At its one k-point, the perfect crystal's lowest empty level lies 0.26 eV above the conduction-band bottom."]}, "run_times": {"this_property": ["Our DFT code, HSE06 single point with band energies (40 atoms, 16 k-points, bands at 1 k-point): 35 s on 16 vCPUs (AMD EPYC).", "Our DFT code, r²SCAN single point with band energies (40 atoms, 72 k-points, bands at 4 k-points): 14 s on 4 vCPUs (AMD EPYC).", "Our DFT code, r²SCAN DFPT Γ-point phonons, permittivity and Born charges with their ground state (40 atoms, 50 k-points, further k-points of its own for the field's response): 68 s on 16 vCPUs (AMD EPYC).", "pydefect, finite-size charge corrections, 46 runs: 2 to 4 s each on 4 vCPUs, summing to 1.9 min.", "Its runs, timed or not, include those on the perfect crystal, and any on an element, but not those behind its hull of competing phases."]}}